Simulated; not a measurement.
{"formula": "Ca2P2S6", "space_group": "P2_1/c", "property": "point defect", "of": {"defect": "O on S's site", "site": ["S", "4e", 0.0797, 0.1937, 0.9324]}, "method": {"name": "r²SCAN supercell at one k-point, searched from several starting structures in PBEsol, corrected for its size, and set against HSE06's band edges", "program": "VASP 6.6.1, with our DFT code for the band edges and the permittivity, and pydefect 0.10.1 for the correction", "known_error": "This sort of defect wasn't checked systematically, but donors' levels deeper than 0.1 eV were 0.4 eV from measured ones on average, and anion vacancies' 0.6 eV; formation energies were 0.5 eV off for Schottky and Frenkel pairs, nearly all in halides, and a like calculation of neutral oxygen vacancies was 0.8 eV off."}, "notes": ["O₂ is taken as no richer than at 1000 K and 1 bar, and all else is at 0 K.", "An electron that might trap itself beside it wasn't sought. Only the nearest neighbours are listed, so longer bonds may be left out. HSE06 often makes so wide a gap too narrow, by a few tenths of an eV or, in the widest, by over 2 eV, so levels may lie further from one edge or both than is given, and one just inside the true gap may be missed. The edges' error also passes into the formation energies of charged states, and of those with a shallow or localised carrier.", "The remaining notes are on the crystal's structure and ground state.", "The gap in r²SCAN is typically 20 to 30% too narrow, by our tests."], "caution": "Some of these results are doubtful; see the notes after them.", "structure": {"cell": {"a": 6.575, "b": 7.316, "c": 11.135, "beta": 124.07}, "sites": [["Ca", "4e", 0.2134, 0.1193, 0.2525], ["P", "4e", 0.1351, 0.6087, 0.0659], ["S", "4e", 0.0797, 0.1937, 0.9324], ["S", "4e", 0.2748, 0.6933, 0.9531], ["S", "4e", 0.3832, 0.0067, 0.7592]], "relaxed_in": "r²SCAN", "starting_structure": "a calculated one from the Materials Project"}, "values": {"host_band_gap_eV": 4.22, "stable_charges": [0], "further_charges_may_be_stable": true, "transition_levels": [], "formation_energy_with_fermi_level_at_valence_band_top_eV": {"0": 0.49}, "formation_energy_with_fermi_level_in_mid_gap_eV": 0.49, "growth_for_these_energies": {"favours_the_defect": "most", "chemical_potentials_from_elements_at_0_K_eV": {"O": -3.43, "S": -0.57}, "in_equilibrium_with": ["elemental P", "solid Ca₂P₂O₇", "solid Ca₁₀(PO₄)₆S from the Materials Project"]}}, "ground_state": {"method": "r²SCAN", "program": "our DFT code", "energy_above_hull_meV_per_atom": 0, "magnetic_order": "none"}, "notes_on_the_results": {"notes": ["Charges from +2 to −2 were calculated, in a supercell of 60 atoms whose images lie 9.8 Å apart. There, at one mean-value k-point, away from Γ, VASP relaxed 17 defect structures with PBEsol, and then, with r²SCAN, the best at each charge that the defect held. A relaxation stops, often at its first step in the second functional, once it is predicted to gain under 4 meV more in the first or 8 meV in the second, and that gain is counted. One that runs out of steps may have up to 50 meV left. The size correction (after Kumagai and Oba) uses a static permittivity of 8.8 to 11.6 by axis. Of three sites it is on the one that is lowest at a charge of 0, by 0.08 and 0.17 eV in PBEsol. Its other charges were started only there, and on another site its levels may differ.", "Aligned by the mean electrostatic potential, HSE06's valence-band top lies 0.41 eV below r²SCAN's, and its conduction-band bottom 0.27 eV above r²SCAN's, whose gap is 3.54 eV with the supercell's settings. Unless it is said below, a deep level stays put while those edges move, so its depth changes by that edge's shift.", "At a charge of 0, it has 1 P at 1.56 Å, where S had 1 P at 2.03 Å, and lies 0.5 Å off the site. At a charge of −2, it has 1 P at 1.59 Å, where S had 1 P at 2.03 Å, and lies 0.9 Å off the site. At a charge of +1 the defect has the localised hole. It is shared by two S, which close from 3.51 to 3.00 Å and hold 38% and 31% of its orbital.", "The following capture's numbers are only for information, and aren't settled, since the energy of one of its two charges isn't. At a charge of −2 the defect can capture a hole from the valence-band top, which frees 3.46 eV. The atoms then move, by 9.6 amu^½ Å in mass-weighted distance, and give 1.08 eV to phonons, so the emission peaks at 2.37 eV. Of that relaxation, 0.21 eV is the correction for the cell's size, mostly for the ions' polarisation beyond it. The motion and its forces are only those within the cell. By the forces that set off that motion, the phonons' mean energy is 43 meV, and so the Huang–Rhys factor is 25. That makes the band 0.51 eV wide at half its height in the cold, and 0.62 eV at 300 K. The two states' parabolas cross 1.3 eV up, which is the classical barrier to capture without light. Any error in HSE06's gap passes into these energies. This capture is at the level (−1/−2), 3.46 eV above the valence-band top and 0.77 eV below the conduction-band bottom. That isn't among the levels above, since the state at a charge of −1 misses being stable by 0.17 eV where it comes nearest. In that state, with one unpaired electron and 86% of the atoms' spin on one P and three S, it has 1 P at 1.55 Å, where S had 1 P at 2.03 Å, and lies 0.5 Å off the site.", "At a charge of −2, but for the move of the conduction-band bottom to HSE06's, electrons are bound hardly more deeply than in the perfect crystal, if at all, and may lie on the host. So that charge isn't counted. A hole traps itself beside it by 0.35 eV, and in the perfect crystal by 0.23 eV, so the defect hardly binds it, and the energy and levels at a charge of +1 aren't counted. Whether a charge more negative than 0 is stable isn't known, since that turns on an energy that this method can't give.", "These numbers aren't settled, and are only for information. With the Fermi level at the valence-band top, the formation energy came out at 1.94 eV at a charge of +2, 0.14 eV at +1, 4.28 eV at −1 and 7.74 eV at −2. A localised carrier's energy is from an orbital of the distorted cell without it, and moves with its band edge from r²SCAN to HSE06. Counted from the valence-band top, the runs put the level (+1/0) at 0.35 eV and the level (0/−2) at 3.62 eV."]}, "run_times": {"this_property": ["Our DFT code, r²SCAN single point (20 atoms, 24 k-points): 10 s on 4 vCPUs (AMD EPYC).", "Our DFT code, HSE06 single point with band energies (20 atoms, 12 k-points, bands at 3 k-points): 85 s on 16 vCPUs (AMD EPYC).", "Our DFT code, r²SCAN single point with band energies (20 atoms, 54 k-points, bands at 4 k-points): 8 s on 16 vCPUs (AMD EPYC).", "Our DFT code, r²SCAN DFPT Γ-point phonons, permittivity and Born charges with their ground state (20 atoms, 24 k-points, further k-points of its own for the field's response): 45 s on 16 vCPUs (AMD EPYC).", "pydefect, finite-size charge corrections, 30 runs: 2 to 4 s each on 4 vCPUs (Intel Xeon), summing to 81 s.", "Its runs, timed or not, include those on the perfect crystal, and any on an element, but not those behind its hull of competing phases."]}}